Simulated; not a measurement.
{"formula": "LaY5Se6", "space_group": "C2/m", "property": "band gap", "method": {"name": "HSE06, without phonons or spin–orbit coupling", "program": "dft", "known_error": "In our tests HSE06 closed several narrow gaps, of up to 0.3 eV, and an optical one of 0.75 eV. A zero can also be false where the real crystal has a lower symmetry."}, "notes": ["The calculation keeps the crystal's symmetry, so it could miss a gap that needs orbitals or charges to order, or atoms to pair."], "structure": {"cell": {"a": 7.129, "b": 12.345, "c": 7.123, "beta": 109.49}, "sites": [["La", "2a", 0, 0, 0], ["Y", "2d", 0, 0.5, 0.5], ["Y", "4g", 0, 0.3334, 0], ["Y", "4h", 0, 0.1609, 0.5], ["Se", "4i", 0.2604, 0, 0.7471], ["Se", "8j", 0.2418, 0.3274, 0.7422]], "relaxed_in": "r²SCAN", "starting_structure": "a calculated one from the Alexandria database"}, "values": {"band_gap_eV": 0.0}, "ground_state": {"method": "r²SCAN", "program": "dft", "energy_above_hull_meV_per_atom": 8, "band_gap_eV": 0.0, "magnetic_order": "none"}, "run_times": {"this_property": ["HSE06 single point with band energies (12 atoms, 4×4×4 k-mesh, bands at 10 k-points): 47 s on 16 vCPUs (AMD EPYC)."]}}